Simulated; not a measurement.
{"stack_from_the_bottom_up": "Ir(111) | Al3Nb(112)", "subject": "The electrical resistance and the adhesion of a clean, sharp join of two conductors, as at the floor of a via in a chip's wiring.", "series": ["Sharp joins with Ir(111) (what changes is the other conductor, and with it the match of the lattices)", "Sharp joins with Al3Nb(112) (what changes is the other conductor, and with it the match of the lattices)"], "method": {"structure": "Plane-wave PAW r²SCAN in our DFT code, at 0 K, with a smooth cutoff centred on 570 eV and no spin–orbit coupling. The slab has 125 atoms and 83 Å², with vacuum beyond it and a dipole correction. Its crystals share one plane lattice, at which each bulk was relaxed along the normal. Each lead's outer planes keep that bulk's spacing, and the upper ones move as one block. The rest was relaxed with 10 k-points in the plane and 0.2 eV of Gaussian smearing, without spin.", "search": "The learned potentials PET-MAD-XS and PET-MAD proposed forms, in 360 relaxations and short anneals. Those varied each crystal's translation and twin, and the number of each lead's atoms at its face (by whole formula units), which come from or go to its bulk. 2 of 2 independent searches ended within 0.01 J/m² of PET-MAD's lowest. r²SCAN relaxed 2 forms, and the lowest that kept both leads' crystals whole is given. The faces, their terminations and orientation, and the repeat were chosen, and not searched. The interfaces were kept sharp, so mixing and reaction weren't tried.", "resistance": "Landauer transmission at zero bias between two semi-infinite perfect crystals, from plane-wave PAW DFT in our DFT code, in r²SCAN, PBEsol, LAK (the meta-GGA of Lebeda, Aschebrock and Kümmel) and PBEsol+SOC (with spin–orbit coupling), all on one structure. The junction's potential comes from a slab of 250 atoms, with about 15 Å or more of each crystal, k-points that span 57 Å or more, Fermi–Dirac occupations at 300 K and no search for lower electronic states. Each crystal's potential comes from a bulk run of its own. The plane waves fade out smoothly around 570 eV in r²SCAN, 330 eV in PBEsol, 570 eV in LAK and 330 eV in PBEsol+SOC. The conductance per area, G, is averaged over the electrons' energies at 300 K, with the atoms at rest, and is summed over 58 inequivalent k-points in r²SCAN, on a fixed mesh of 14×8. With G₁ and G₂ the perfect crystals' ballistic conductances, the specific resistance is 1/G − (1/G₁ + 1/G₂)/2, a formula that takes the arriving electrons' directions to be randomised. 1 fΩ m² is 10⁻¹⁵ Ω m².", "adhesion": "The work of adhesion parts two materials. A bare lead is left with a perfect, pure face, for which any atoms come from or go to its bulk. Each half keeps the stack's plane lattice, and was shaken and relaxed by r²SCAN, with no search for reconstructions. The energies are single points with 22 k-points and 0.15 eV of smearing, extrapolated to none, each with a search for lower electronic states, which tries other magnetic orders in r²SCAN only. PBEsol and RPBE use r²SCAN's structures, scaled evenly to their own mean volume of the two leads."}, "checks_and_errors": {"resistance": "This method missed its lab check. On sharp joins of 27 pairs of elemental metals, the main method differed from the resistances measured in cold, mostly sputtered multilayers by a factor of 1.8 on average, with 16 too high, and several off by over threefold. A magnet counted by a quarter of the sum of its two spins' resistances. Without the 4 pairs that mix most in those samples the mean factor was 1.6. Where two pairs' measurements differ by over 75%, it ordered them rightly 83% of the time. Through a layer of h-BN it was many orders of magnitude under the one measurement, whose transferred sheet may not have been in clean contact. We found no usable measurement for a conducting liner, a residue or a compound's join. As a second code, SIESTA with TBtrans repeated 88 of our smaller junctions in PBEsol, on the same structures and by the same formula. Of those, 53 had a liner or residue, and 81 were drawn at random. It gave no result on 2 more. It hadn't finished 2 more. Our DFT code's whole resistance differed from SIESTA's by a median 1.9%, and by at most 17%.", "adhesion": "Works of adhesion missed our lab check, on 12 similar pairs, nearly all with Cu. Clean cells at 0 K differed from the measurements, most of which were made hot, by 99% of their size on average (10 too high).", "our_tests_of_these_stacks": "In 12 stacks, longer leads with refined k-points moved the resistance by under 4%, but by 9% through graphene. In eight, denser k-points moved the work by under 1%. Relaxing 4 Å more of each lead moved the work by up to 3%, and the resistance by up to 4% in six joins and by 5, 9 and 21% through three crystalline films. In 12 joins drawn at random, a search of twice the effort from another seed found a form over 0.01 J/m² lower once, by 0.02 J/m². Another orientation can change both values far more. ", "limits": "A real join is often rough, mixed or contaminated. A small repeat has no widely spaced misfit dislocations, and fixes the crystals' orientation and strain."}, "layers_in_r²SCAN": {"lower Ir": {"crystal": "fcc", "surface_cells": 13, "principal_strains_in_the_plane_percent": [1.8, -2.1], "strain_along_the_normal_percent": 0.1}, "upper Al3Nb": {"crystal": "D022", "surface_cells": 3, "principal_strains_in_the_plane_percent": [2.2, -1.7], "strain_along_the_normal_percent": 0.0, "least_angle_between_its_closest_rows_and_those_of_the_crystal_below_deg": 21}, "atoms_added_to_the_lower_and_the_upper_lead's_perfect_face": [0, 0]}, "resistance": {"by_method": {"r²SCAN": {"specific_resistance_fOhm_m2": 8.6, "conductance_per_fOhm_m2": 0.07039, "perfect_crystal's_ballistic_conductance_per_fOhm_m2": {"lower Ir": 1.9, "upper Al3Nb": 0.0936}, "percent_of_channels_reflected": {"lower Ir": 96.3, "upper Al3Nb": 24.8}, "percent_that_must_reflect_for_want_of_a_channel_at_the_same_wavevector_of_this_cell": {"lower Ir": 95.0, "upper Al3Nb": 1.0}, "change_in_the_resistance_on_every_other_k_point_percent": 5.2}, "PBEsol": {"specific_resistance_fOhm_m2": 7.81, "conductance_per_fOhm_m2": 0.07744, "perfect_crystal's_ballistic_conductance_per_fOhm_m2": {"lower Ir": 1.92, "upper Al3Nb": 0.103}, "percent_of_channels_reflected": {"lower Ir": 96.0, "upper Al3Nb": 25.0}, "percent_that_must_reflect_for_want_of_a_channel_at_the_same_wavevector_of_this_cell": {"lower Ir": 95.0, "upper Al3Nb": 0.0}, "program's_estimate_of_the_k_sum's_error_in_the_conductance_percent": 0.8}, "LAK": {"specific_resistance_fOhm_m2": 9.17, "conductance_per_fOhm_m2": 0.06656, "perfect_crystal's_ballistic_conductance_per_fOhm_m2": {"lower Ir": 1.87, "upper Al3Nb": 0.0894}, "percent_of_channels_reflected": {"lower Ir": 96.4, "upper Al3Nb": 25.6}, "percent_that_must_reflect_for_want_of_a_channel_at_the_same_wavevector_of_this_cell": {"lower Ir": 95.0, "upper Al3Nb": 1.0}, "change_in_the_resistance_on_every_other_k_point_percent": 2.6}, "PBEsol+SOC": {"specific_resistance_fOhm_m2": 8.06, "conductance_per_fOhm_m2": 0.07435, "perfect_crystal's_ballistic_conductance_per_fOhm_m2": {"lower Ir": 1.82, "upper Al3Nb": 0.0977}, "percent_of_channels_reflected": {"lower Ir": 95.9, "upper Al3Nb": 23.9}, "percent_that_must_reflect_for_want_of_a_channel_at_the_same_wavevector_of_this_cell": {"lower Ir": 95.0, "upper Al3Nb": 0.0}, "change_in_the_resistance_on_every_other_k_point_percent": 5.2}}, "range_across_methods_as_percent_of_their_mean": 16.1, "what_it_adds_to_a_via_of_10_by_10_nm_in_r²SCAN_ohm": 86.0, "specific_resistance_if_the_join_scattered_every_electron_at_random_from_r²SCAN's_leads_fOhm_m2": 5.61}, "adhesion": {"lower Ir | upper Al3Nb": {"work_of_adhesion_J_m2": {"r²SCAN": 4.29, "PBEsol": 4.46, "RPBE": 3.63}, "work_functions_of_the_parted_faces_in_r²SCAN_eV": {"lower half": 5.57, "upper half": 4.29}}}, "with_copper_for_comparison": {"Cu(111) | Ir(111)": {"specific_resistance_fOhm_m2": {"r²SCAN": 0.486, "PBEsol": 0.488, "LAK": 0.503, "PBEsol+SOC": 0.496}, "work_of_adhesion_J_m2": {"r²SCAN": 3.39, "PBEsol": 3.57, "RPBE": 2.62}}, "Cu(111) | Al3Nb(112)": {"specific_resistance_fOhm_m2": {"r²SCAN": 7.1, "PBEsol": 6.46, "LAK": 7.67}, "work_of_adhesion_J_m2": {"r²SCAN": 2.85, "PBEsol": 3.02, "RPBE": 2.24}}}, "bonds_and_charges_in_r²SCAN": {"lower Ir | upper Al3Nb": {"spacing_of_the_two_first_layers_A": 2.24, "their_ranges_of_heights_A": [0.26, 0.26], "pairs_of_the_two_materials": {"Ir-Al": {"shortest_A": 2.42, "within_3.14_A": {"per_nm2": 26.5, "mean_A": 2.68}}, "Ir-Nb": {"shortest_A": 2.54, "within_3.43_A": {"per_nm2": 13.3, "mean_A": 2.94}}}, "atoms_at_the_interface": {"lower Ir": {"Ir": {"atoms": 13}}, "upper Al3Nb": {"Al": {"atoms": 9}, "Nb": {"atoms": 3}}}}, "the leads' deeper relaxed planes": {"lower Ir": {"Ir": {"atoms": 26}}, "upper Al3Nb": {"Al": {"atoms": 18}, "Nb": {"atoms": 6}}}}, "notes": ["In r²SCAN, PBEsol, LAK and PBEsol+SOC: a crystal has few channels. "], "structure": {"about": "The relaxed slab. Its first 26 atoms and its next 24 are perfect crystal, which the lower and the upper lead continue.", "cell_A": [[7.31, 0.0, 0.0], [2.7719, 11.3424, 0.0], [0.0, 0.0, 34.0]], "atoms_A": [["Ir", 3.138, 4.641, 8.722], ["Ir", 2.653, 7.259, 8.722], ["Ir", 9.478, 9.876, 8.722], ["Ir", 6.221, 1.151, 8.722], ["Ir", 5.736, 3.769, 8.722], ["Ir", 5.251, 6.386, 8.722], ["Ir", 4.766, 9.004, 8.722], ["Ir", 1.51, 0.279, 8.722], ["Ir", 1.025, 2.896, 8.722], ["Ir", 7.85, 5.514, 8.722], ["Ir", 7.365, 8.131, 8.722], ["Ir", 6.88, 10.749, 8.722], ["Ir", 3.623, 2.024, 8.722], ["Ir", 2.095, 5.802, 6.5], ["Ir", 8.92, 8.419, 6.5], ["Ir", 8.435, 11.037, 6.5], ["Ir", 5.178, 2.312, 6.5], ["Ir", 4.693, 4.929, 6.5], ["Ir", 4.208, 7.547, 6.5], ["Ir", 3.723, 10.164, 6.5], ["Ir", 0.467, 1.439, 6.5], ["Ir", 7.292, 4.057, 6.5], ["Ir", 6.807, 6.674, 6.5], ["Ir", 6.322, 9.292, 6.5], ["Ir", 3.065, 0.567, 6.5], ["Ir", 2.58, 3.184, 6.5], ["Al", 5.236, 1.503, 24.518], ["Al", 4.647, 9.064, 24.518], ["Al", 1.287, 5.284, 24.518], ["Al", 2.565, 0.554, 24.52], ["Al", 1.976, 8.115, 24.52], ["Al", 5.925, 4.335, 24.52], ["Al", 7.318, 10.013, 24.516], ["Al", 3.958, 6.232, 24.516], ["Al", 0.597, 2.452, 24.516], ["Nb", 3.261, 3.393, 24.518], ["Nb", 2.673, 10.955, 24.518], ["Nb", 6.622, 7.174, 24.518], ["Al", 9.032, 9.865, 26.809], ["Al", 5.671, 6.085, 26.809], ["Al", 2.311, 2.304, 26.809], ["Al", 6.361, 8.916, 26.811], ["Al", 3.0, 5.136, 26.811], ["Al", 6.949, 1.355, 26.811], ["Al", 8.342, 7.033, 26.807], ["Al", 4.982, 3.253, 26.807], ["Al", 4.393, 10.814, 26.807], ["Nb", 4.285, 0.413, 26.809], ["Nb", 3.697, 7.975, 26.809], ["Nb", 7.646, 4.194, 26.809], ["Ir", 6.242, 1.126, 15.444], ["Ir", 5.838, 3.788, 15.368], ["Ir", 5.23, 6.396, 15.363], ["Ir", 4.858, 9.063, 15.324], ["Ir", 1.517, 0.296, 15.332], ["Ir", 1.06, 2.906, 15.395], ["Ir", 7.881, 5.567, 15.311], ["Ir", 7.392, 8.136, 15.482], ["Ir", 6.941, 10.776, 15.395], ["Ir", 3.704, 1.996, 15.339], ["Ir", 3.158, 4.599, 15.574], ["Ir", 2.704, 7.254, 15.407], ["Ir", 9.571, 9.839, 15.328], ["Ir", 5.247, 2.325, 13.155], ["Ir", 4.731, 4.927, 13.176], ["Ir", 4.268, 7.572, 13.13], ["Ir", 3.775, 10.179, 13.121], ["Ir", 0.516, 1.462, 13.122], ["Ir", 7.368, 4.089, 13.13], ["Ir", 6.825, 6.696, 13.125], ["Ir", 6.392, 9.303, 13.11], ["Ir", 3.11, 0.58, 13.156], ["Ir", 2.623, 3.196, 13.14], ["Ir", 2.155, 5.804, 13.155], ["Ir", 8.957, 8.409, 13.16], ["Ir", 8.486, 11.038, 13.152], ["Ir", 4.185, 3.481, 10.934], ["Ir", 3.701, 6.098, 10.928], ["Ir", 3.208, 8.714, 10.917], ["Ir", 7.262, -0.005, 10.918], ["Ir", 6.78, 2.615, 10.921], ["Ir", 6.291, 5.229, 10.923], ["Ir", 5.803, 7.85, 10.908], ["Ir", 5.331, 10.467, 10.915], ["Ir", 2.074, 1.74, 10.922], ["Ir", 1.588, 4.358, 10.912], ["Ir", 8.407, 6.97, 10.928], ["Ir", 7.94, 9.591, 10.92], ["Ir", 4.669, 0.865, 10.925], ["Al", 9.512, 10.59, 17.637], ["Al", 6.251, 6.712, 17.537], ["Al", 2.705, 2.83, 17.473], ["Al", 6.791, 9.497, 17.583], ["Al", 3.465, 5.84, 17.638], ["Al", 7.357, 1.963, 17.578], ["Al", 8.764, 7.663, 17.575], ["Al", 5.305, 3.843, 17.735], ["Al", 4.881, 11.326, 17.694], ["Nb", 4.676, 0.967, 17.721], ["Nb", 4.046, 8.513, 17.665], ["Nb", 8.037, 4.64, 17.668], ["Al", 3.165, 7.46, 19.952], ["Al", 7.098, 3.635, 19.931], ["Al", 6.529, 11.219, 19.956], ["Al", 7.832, 6.488, 19.893], ["Al", 4.429, 2.702, 19.946], ["Al", 3.849, 10.278, 19.937], ["Al", 2.485, 4.609, 19.907], ["Al", 6.426, 0.848, 19.931], ["Al", 5.846, 8.395, 19.883], ["Nb", 8.508, 9.342, 19.909], ["Nb", 5.149, 5.581, 19.9], ["Nb", 1.788, 1.778, 19.91], ["Al", 4.199, 4.471, 22.21], ["Al", 0.836, 0.69, 22.217], ["Al", 7.554, 8.243, 22.208], ["Al", 1.53, 3.529, 22.215], ["Al", 8.25, 11.087, 22.225], ["Al", 4.89, 7.315, 22.219], ["Al", 3.509, 1.637, 22.23], ["Al", 2.918, 9.201, 22.224], ["Al", 6.877, 5.421, 22.211], ["Nb", 2.226, 6.364, 22.215], ["Nb", 6.175, 2.584, 22.228], ["Nb", 5.585, 10.138, 22.218]]}, "run_times": ["r²SCAN relaxation of a bulk crystal, in our DFT code (1 atoms): 6 s on 8 vCPUs (AMD EPYC).", "r²SCAN relaxation of a bulk crystal, in our DFT code (4 atoms): 46 s on 16 vCPUs (AMD EPYC).", "r²SCAN relaxation of the bulk crystals on their common plane lattice, in our DFT code (4 atoms): 79 s on 16 vCPUs (AMD EPYC).", "search for the stack's forms with the learned potentials PET-MAD-XS and PET-MAD, 2 runs (125 atoms): 616 to 709 s each on 16 vCPUs (AMD EPYC).", "r²SCAN relaxation of the stack, in our DFT code, 2 runs (125 atoms): 1,419 to 2,308 s each on 16 vCPUs (AMD EPYC, Intel Xeon).", "r²SCAN single point, in our DFT code (125 atoms): 75 s on one H100.", "r²SCAN relaxation of one of the parted halves, in our DFT code, 2 runs (60 to 65 atoms): 38 to 451 s each on 16 vCPUs (AMD EPYC, Intel Xeon).", "r²SCAN single point, in our DFT code, 2 runs (60 to 65 atoms): 1,356 to 2,177 s each on 16 vCPUs (Intel Xeon).", "PBEsol relaxation of a bulk crystal, in our DFT code (1 atoms): 5 s on 8 vCPUs (AMD EPYC).", "PBEsol relaxation of a bulk crystal, in our DFT code (4 atoms): 41 s on 16 vCPUs (Intel Xeon).", "PBEsol single point, in our DFT code, 2 runs (60 to 65 atoms): 274 to 796 s each on 16 vCPUs (Intel Xeon, Intel Xeon 6975P-C).", "RPBE relaxation of a bulk crystal, in our DFT code (1 atoms): 5 s on 8 vCPUs (AMD EPYC).", "RPBE relaxation of a bulk crystal, in our DFT code (4 atoms): 93 s on 16 vCPUs (Intel Xeon).", "RPBE single point, in our DFT code, 2 runs (60 to 65 atoms): 442 to 751 s each on 16 vCPUs (Intel Xeon).", "PBEsol single point, in our DFT code (125 atoms): 734 s on 32 vCPUs (AMD EPYC).", "RPBE single point, in our DFT code (125 atoms): 1,283 s on 32 vCPUs (Intel Xeon).", "r²SCAN transmission in our DFT code, in which at least one calculation stopped for want of memory: 891 s on 32 vCPUs (AMD EPYC).", "r²SCAN transmission in our DFT code (250 atoms): 4,068 s on 32 vCPUs (AMD EPYC).", "PBEsol transmission in our DFT code (250 atoms): 1,440 s on 32 vCPUs (AMD EPYC).", "PBEsol transmission in our DFT code (250 atoms): 560 s on one H100.", "LAK transmission in our DFT code (250 atoms): 195 s on one H100.", "PBEsol+SOC transmission in our DFT code (250 atoms): 848 s on one H100."]}